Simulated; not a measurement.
{"formula": "Ca2NbO4", "space_group": "Pbam", "property": "Bader charges", "method": {"name": "r²SCAN, with Bader's analysis of the density", "program": "our DFT code", "known_error": "In our tests on over 100 crystals, our DFT code's and VASP's mean charges of an element differed by 0.01 e in the median, and by about 0.3 e at most, in perchlorates, where our DFT code's match a calculation with all the electrons."}, "notes": ["A Bader charge is not an oxidation state: in a salt it's usually smaller, and in an alloy it also counts how the atoms share the space.", "Our own script averages the atoms' charges, and gives any maximum of the density on a bond between two like atoms of a non-metal or metalloid to those atoms."], "values": {"mean_charges_e": {"Ca": 1.56, "Nb": 2.4, "O": -1.38}, "mean_basin_volumes_Å3": {"Ca": 11.5, "Nb": 10.6, "O": 13.8}}, "structure": {"cell": {"a": 5.793, "b": 9.715, "c": 6.298}, "sites": [["Ca", "4g", 0.078, 0.6792, 0], ["Ca", "4h", 0.0735, 0.6749, 0.5], ["Nb", "4e", 0, 0, 0.2292], ["O", "4g", 0.2463, 0.4497, 0], ["O", "4h", 0.2258, 0.955, 0.5], ["O", "8i", 0.1234, 0.1893, 0.2467]], "relaxed_in": "r²SCAN", "starting_structure": "a calculated one from the Alexandria database"}, "ground_state": {"method": "r²SCAN", "program": "our DFT code", "energy_above_hull_meV_per_atom": 71, "magnetic_order": "none"}, "notes_on_the_results": {"notes": ["The remaining notes are on the crystal's structure and ground state.", "The crystal's relaxation began in space group Pbam with 14 atoms in the primitive cell, and didn't keep that symmetry.", "At its size, the gap in r²SCAN is typically 20 to 40% too narrow, by our tests, and can be under half the real one."]}, "run_times": {"this_property": ["Our DFT code, r²SCAN single point with Bader charges (28 atoms, 120 k-points): 2.1 min on 4 vCPUs (Intel Xeon)."]}}